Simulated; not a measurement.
{"formula": "Ba2Zn5Sn", "space_group": "Cmcm", "property": "orbital make-up of the electronic states", "method": {"name": "r²SCAN, with Löwdin's projections of the states", "program": "our DFT code", "known_error": "In our tests on 61 crystals, our DFT code and VASP agreed within 0.05 eV on a centre and 1 point on a share nine times in ten, but another choice of orbitals often changes a share by 10 to 60% of itself, and typically moves a centre by 0.1 eV, or by 0.3 for an early metal's d and 0.7 for a metal's p."}, "notes": ["Our DFT code projects the states on free atoms' orbitals, made orthogonal by Löwdin's method, and our own script averages over energy, so counts and shares are approximate.", "A shell's centre is the mean energy of the middle 80% of its filled states, over all its element's atoms, and its marks are the means around their 10% and 90% points. Its count includes its share of the bonds, so a formally empty shell has one too.", "In our tests against measurement (in arXiv:1505.05245 and arXiv:2007.11150), r²SCAN put the d states of Zn and Cd 1.6 to 3.2 eV too high.", "Energies are from the Fermi level, and states are counted down to −17 eV. A shell may have gaps between its marks, so its centre is a mean and needn't be a level. Weight in a distant band can pull a mark far out, and the centre too.", "Densities of states are of both spins, and are converged to about 5%, except beside narrow peaks and in dips. Those at the Fermi level are averaged over about 0.1 eV, so beside a steep edge they take in its tail.", "The empty d shell of Ba is projected on for the shares, and not for the counts.", "The d shell of Ba is wide enough to take in part of the neighbours' states, so its weight at the Fermi level can be too high.", "These states are calculated without spin–orbit coupling, which would split Ba 5p and Sn 5p."], "caution": "Some of these results are doubtful; see the notes after them.", "values": {"filled_shells": {"Ba 5p": {"electrons_per_atom": 6.0, "centre_eV": -13.5, "lower_mark_eV": -13.7, "upper_mark_eV": -13.0}, "Zn 3d": {"electrons_per_atom": 10.0, "centre_eV": -7.3, "lower_mark_eV": -7.6, "upper_mark_eV": -7.0}, "Sn 5s": {"electrons_per_atom": 1.7, "centre_eV": -6.92, "lower_mark_eV": -8.0, "upper_mark_eV": -3.5}, "Sn 5p": {"electrons_per_atom": 4.1, "centre_eV": -1.55, "lower_mark_eV": -4.8, "upper_mark_eV": -0.4}}, "states_at_the_fermi_level_per_eV_per_atom": 0.59, "mean_states_per_eV_per_atom_in_ranges_from_the_fermi_level": {"−1.5 to 0 eV": 0.54, "−0.3 to 0 eV": 0.66, "0 to 0.3 eV": 0.53, "0 to 1.5 eV": 0.37}, "shares_at_the_fermi_level_percent": {"Ba 5d": 39, "Sn 5p": 13, "Zn 3d": 1, "the rest": 46}, "states_at_the_fermi_level_per_eV_per_atom_of_its_element": {"Ba 5d": 0.93, "Zn 3d": 0.006, "Sn 5s": 0.023, "Sn 5p": 0.62}}, "structure": {"cell": {"a": 4.888, "b": 17.349, "c": 9.409}, "sites": [["Ba", "4a", 0, 0, 0], ["Ba", "4c", 0, 0.2107, 0.25], ["Zn", "4c", 0, 0.4039, 0.25], ["Zn", "8f", 0, 0.1848, 0.6102], ["Zn", "8f", 0, 0.3461, 0.5059], ["Sn", "4c", 0, 0.5636, 0.25]], "relaxed_in": "r²SCAN", "starting_structure": "a guess, made by putting other elements into a structure that a learned potential had relaxed, and scaling its cell"}, "ground_state": {"method": "r²SCAN", "program": "our DFT code", "energy_above_hull_meV_per_atom": 114, "magnetic_order": "ferromagnetic", "kind_of_order_is_decided_in_this_method": false}, "notes_on_the_results": {"notes": ["Within 1.5 eV of the Fermi level the density of states, per eV and atom and averaged over about 0.1 eV, is highest (0.67) at −0.20 eV. It stays above half of that from −1.48 to +0.88 eV. Within 1.5 eV of the Fermi level it is lowest (0.26) at +1.25 eV.", "The rest of the states lies in shells that aren't named, such as most elements' outer s, or in no orbital, as between the atoms. At the Fermi level it is so large that the named shells are a poor description. Most metals' empty p shells aren't projected on, so their neighbours' counts and shares take in part of that weight.", "The remaining notes are on the crystal's structure and ground state.", "The magnetic order is undecided, since no order with opposed spins was tried. DFT often gives a metal weak moments that the real one lacks, so this one's may not be real."]}, "run_times": {"this_property": ["Our DFT code, r²SCAN single point with density of states, 2 runs (16 atoms, 256 k-points, 1,372-point k-mesh for the density of states, spin-polarised): 5.8 to 7.6 min each on 16 vCPUs (Intel Xeon).", "Of these, the runs added for the analysis of the shells (methods run: r²SCAN) used 2.0 vCPU-hours.", "Of these, the runs added for the analysis of the Fermi level (methods run: r²SCAN) used 93 vCPU-minutes.", "A calculation may also rest on runs that weren't added for it."]}}